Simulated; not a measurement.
{"formula": "CdZn2Te3", "space_group": "Cc", "property": "effective masses", "method": {"name": "r²SCAN+rVV10 without spin–orbit coupling or phonons, as the bare bands' conductivity masses, averaged over each edge's carriers at 300 K", "program": "The DFT code and BoltzTraP2 26.3.1", "known_error": "In our tests against HSE06 with spin–orbit coupling, r²SCAN's mean masses were 8% off for the electrons of 12 semiconductors and 13% off for the holes of nine, which were mostly too light."}, "notes": ["A carrier's mass is the harmonic mean over directions.", "The distance to the next band is the least at one k-point, among the states within 0.1 eV of the edge.", "Spin–orbit coupling on its heavy atoms can change the masses markedly.", "The remaining notes are on the crystal's structure and ground state.", "The gap in r²SCAN+rVV10 is typically 20 to 30% too narrow, by our tests.", "With spin–orbit coupling a gap in r²SCAN+rVV10 is usually too narrow, so it needn't be nearer the real one than the gap without."], "structure": {"cell": {"a": 7.614, "b": 13.23, "c": 7.596, "beta": 109.18}, "sites": [["Cd", "4a", 0, 0.086, 0], ["Zn", "4a", 0.0006, 0.4169, 0.0019], ["Zn", "4a", 0.0008, 0.2542, 0.5026], ["Te", "4a", 0.1092, 0.4183, 0.3699], ["Te", "4a", 0.133, 0.2598, 0.8716], ["Te", "4a", 0.1357, 0.0927, 0.3904]], "relaxed_in": "r²SCAN+rVV10", "starting_structure": "a calculated one from the Alexandria database"}, "values": {"electron_mass_mₑ": 0.11, "electron_density_of_states_mass_mₑ": 0.11, "effective_density_of_conduction_states_at_300_K_per_cm3": 8.9e+17, "conduction_bottom_at": "Γ", "distance_to_the_next_conduction_band_eV": 0.51, "hole_mass_mₑ": 0.54, "hole_masses_by_direction_mₑ": {"at 13° from the normal to the ab plane": 0.48, "at 13° from a": 0.54, "along b": 0.62}, "hole_density_of_states_mass_mₑ": 1.4, "effective_density_of_valence_states_at_300_K_per_cm3": 4.2e+19, "valence_top_at": "Γ", "distance_to_the_next_valence_band_eV": 0.0}, "ground_state": {"method": "r²SCAN+rVV10", "program": "dft", "energy_above_hull_meV_per_atom": 5, "magnetic_order": "none"}, "notes_on_the_results": {"notes": ["Two bands meet at the valence top."]}, "run_times": {"this_property": ["r²SCAN+rVV10 single point with band energies, 6 runs (12 atoms, 3×3×3 k-mesh): from 15 s (bands at 52 k-points) to 40 s (bands at 320 k-points) on 16 vCPUs (AMD EPYC), summing to 2.9 min.", "BoltzTraP2, band interpolation and Boltzmann transport (12 atoms, 4 bands, 752 irreducible k-points): 32 s on 4 vCPUs (Intel Xeon).", "Together these used 48 vCPU-minutes."]}}